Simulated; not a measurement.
{"formula": "LaZr3", "space_group": "P4/mmm", "property": "plasma frequency and Fermi velocity", "method": {"name": "r²SCAN", "program": "The DFT code and BoltzTraP2 26.3.1", "known_error": "In our tests on 28 metals, its plasma frequencies missed the measured ones by 13% in the median and were mostly too high, most of all in the magnets Fe and FeSn, at 1.7 and 2.6 times the measured."}, "notes": ["BoltzTraP2 interpolated the bands from 462 irreducible k-points. The sums over the Fermi surface are at 300 K, without spin–orbit coupling. The plasma frequency is Drude's, unscreened. All electrons are taken to have one mean free path λ, which isn't calculated. Correlations that make electrons heavier are left out."], "structure": {"cell": {"a": 3.238, "c": 9.984}, "sites": [["La", "1a", 0, 0, 0], ["Zr", "1b", 0, 0, 0.5], ["Zr", "2h", 0.5, 0.5, 0.2796]], "relaxed_in": "r²SCAN", "starting_structure": "a calculated one from the Alexandria database"}, "values": {"plasma_frequency_eV": 4.59, "rms_fermi_velocity_1e5_m_per_s": 4.06, "resistivity_times_mean_free_path_1e-16_ohm_m2": 10.1, "lowest_plasma_frequency_eV": 4.13, "highest_plasma_frequency_eV": 4.8, "resistivity_times_mean_free_path_along_best_axis_1e-16_ohm_m2": 8.71, "resistivity_times_mean_free_path_along_worst_axis_1e-16_ohm_m2": 14.9}, "ground_state": {"method": "r²SCAN", "program": "dft", "energy_above_hull_meV_per_atom": 132, "magnetic_order": "none"}, "notes_on_the_results": {"notes": ["The plasma frequency is 4.80 eV in the ab plane and 4.13 along c, with a root mean square of 4.59. On their own k-mesh, these sums have 1.28 states per eV and atom at the Fermi level.", "The resistivity times λ is 8.71 × 10⁻¹⁶ Ω m² in the ab plane and 14.9 along c, with a harmonic mean of 10.1."]}, "run_times": {"this_property": ["r²SCAN single point with band energies, 5 runs (4 atoms, 432 k-points): from 6 s (bands at 84 k-points) to 34 s (bands at 320 k-points) on 4 vCPUs, summing to 83 s.", "BoltzTraP2, band interpolation and Boltzmann transport, 3 runs (4 atoms, 6 bands): from 4 s (84 irreducible k-points) to 6 s (462 irreducible k-points) on 4 vCPUs (AMD EPYC), summing to 15 s.", "Together these used 6.5 vCPU-minutes."]}}